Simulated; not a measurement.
{"formula": "Mn3Sn", "space_group": "P6_3/mmc", "property": "relaxed structure and ground state", "method": {"name": "PBE+D3", "program": "dft", "in_general": "The crystal is relaxed with density functional theory in a plane-wave PAW code, using PBE+D3, with spin. That is PBE, a GGA functional, with the D3(BJ) correction for dispersion forces. DFT starts from a learned potential's guess (PET-MAD or PET-OMat) where that lies near the starting structure, and from the starting structure too where the guess goes far. A few collinear magnetic orders are tried wherever a moment survives, and the relaxation keeps the starting symmetry unless such an order lowers it. All this is at 0 K, for perfectly ordered crystals, without zero-point energy, spin–orbit coupling or a Hubbard U.", "caveats": ["Real crystals have a little extra Mn on the Sn sites. This is the ideal Mn₃Sn."]}, "values": {"volume_Å3_per_atom": 13.81, "density_g_per_cm3": 8.52, "formation_energy_eV_per_atom": 0.057, "band_gap_eV": 0.0, "magnetic_order": "antiferromagnetic", "net_spin_moment_μB_per_formula_unit": 0.0, "largest_atomic_spin_moment_μB": 2.41}, "structure": {"cell": {"a": 5.427, "c": 4.332}, "sites": [["Mn", "6h", 0.8452, 0.6904, 0.25], ["Sn", "2c", "1/3", "2/3", 0.25]], "relaxed_in": "PBE+D3", "starting_structure": "a measured one from the Crystallography Open Database", "before_relaxation": {"space_group": "P6_3/mmc", "cell": {"a": 5.67, "c": 4.53}, "sites": [["Mn", "6h", 0.833, 0.666, 0.25], ["Sn", "2c", "1/3", "2/3", 0.25]]}}, "measured": ["Measured at an unlisted temperature: a = 5.670 Å and c = 4.530 Å (Transactions of the Metallurgical Society of AIME 242, 1661, 1968; COD 1522909). The relaxed volume is 12.4% smaller. In the measured cell, the relaxed fractional coordinates put every atom within 0.12 Å of its measured place."], "notes_on_the_results": {"notes": ["Relaxed Mn₃Sn: space group P6_3/mmc, 8 atoms in the primitive cell, 13.81 Å³ per atom, 8.52 g/cm³", "Neighbours: Mn has 8 Mn (2 at 2.52, 4 at 2.61 and 2 at 2.91 Å) and 4 Sn (2 at 2.72 and 2 at 2.74 Å) [anticuboctahedron]. Sn has 12 Mn (6 at 2.72 and 6 at 2.74 Å) [anticuboctahedron]. The shortest Sn–Sn distance is 3.81 Å.", "DFT ends in this structure both from the starting structure and from a learned potential's guess.", "Formation energy: 0.057 eV per atom, from antiferromagnetic γ-Mn (space group I4/mmm, not its usual form) and white Sn (space group I4_1/amd; PBE+D3 puts this form 49 meV per atom lower than grey Sn).", "Magnetism: antiferromagnetic, with no net moment. Spins are parallel out to 2.52 Å, and opposed in all of the Mn–Mn pairs at 2.61 Å and in 2/3 at 2.91 Å. The moments within atomic spheres, whose radii are about 0.4 of each atom's shortest bond and so grow with it, are Mn ±2.41 and ±2.16 μB.", "This is the lowest state found from 20 collinear starts. On the structure relaxed from parallel spins, rougher runs with fewer k-points give the states these energies in meV per Mn, by the share of Mn–Mn pairs that are opposed: none at 2.45 Å, all at 2.57 Å and none at 2.94 Å, −32; this order (none at 2.45 Å, all at 2.57 Å and 2/3 at 2.94 Å), −25; none at 2.45 Å, half at 2.57 Å and none at 2.94 Å, −9.6; 1/3 at 2.45 Å, 1/3 at 2.57 Å and 1/3 at 2.94 Å, −5.9; parallel (1.7 μB on Mn), 0. With each relaxed and with the full k-points, this state lies 37 meV per Mn below parallel spins. The order that is lowest in the list ends 2.5 meV per Mn above this one. The list leaves out further states, from −1.0 up.", "This order strains the crystal by up to 0.3% and shifts atoms by up to 0.03 Å, which is averaged out in the structure above.", "Band gap (PBE+D3): none, as the valence and conduction bands overlap, by at least 0.15 eV. The density of states at the Fermi level, averaged over about 0.1 eV, is 0.27 per eV per atom."]}, "run_times": {"this_calculation": ["PBE+D3 single point, 30 runs: from 7 s (8 atoms, 392 k-points, light settings) to 2.9 min (16 atoms, 192 k-points, spin-polarised, light settings) on 4 vCPUs (Intel Xeon), summing to 34 min.", "PBE+D3 single point, 2 runs (spin-polarised): 22 s (8 atoms, 1,200 k-points) and 37 s (16 atoms, 600 k-points) on 16 vCPUs (Intel Xeon).", "PBE+D3 relaxation, 4 runs (8 atoms, spin-polarised): from 73 s to 3.3 min (both of those: 441 k-points, 5 steps) on 4 vCPUs (Intel Xeon), summing to 8.5 min.", "PBE+D3 relaxation, 3 runs (spin-polarised): from 35 s (16 atoms, 180 k-points, 5 steps) to 94 s (16 atoms, 180 k-points, 7 steps) on 16 vCPUs, summing to 3.4 min.", "PBE+D3 single point with band energies, 3 runs (16 atoms, 600 k-points, spin-polarised): from 37 s (bands at 12 k-points) to 63 s (bands at 195 k-points) on 16 vCPUs (Intel Xeon), summing to 2.3 min.", "s-dftd3, D3 dispersion energies at several volumes (8 atoms): 1 s on 4 vCPUs (AMD EPYC).", "Together these used 4.6 vCPU-hours."]}}